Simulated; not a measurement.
{"formula": "SrBiRuO6", "space_group": "P-31c", "property": "band gap", "method": {"name": "HSE06, without phonons or spin–orbit coupling", "program": "dft", "known_error": "In our one test on a magnet of a 4d or 5d metal HSE06's gap was about 2 eV wider than the measured one, and in 44 magnetic insulators of 3d metals it missed by 0.7 eV on average."}, "notes": ["Whether the gap is direct is judged in the zone of the magnetic cell, which is twice as large as the crystal's primitive cell and folds its bands.", "Spin–orbit coupling, which is left out, may change this gap.", "The remaining notes are on the crystal's structure and ground state.", "The magnetic orders were compared without spin–orbit coupling, which is strong on Ru, and can change which is lowest.", "r²SCAN can choose the wrong magnetic order, or give one to a crystal that really has none."], "caution": "The crystal's structure or ground state is in some doubt; see the notes after the results.", "values": {"band_gap_eV": 2.07, "gap_type": "indirect", "least_direct_gap_eV": 2.25, "band_gap_with_spin_orbit_eV": null}, "structure": {"cell": {"a": 5.406, "c": 10.621}, "sites": [["Sr", "2b", 0, 0, 0], ["Bi", "2c", "1/3", "2/3", 0.25], ["Ru", "2d", "2/3", "1/3", 0.25], ["O", "12i", 0.0248, 0.3847, 0.6456]], "relaxed_in": "r²SCAN", "starting_structure": "a calculated one from the Alexandria database"}, "ground_state": {"method": "r²SCAN", "program": "dft", "energy_above_hull_meV_per_atom": 18, "band_gap_eV": 0.84, "band_gap_with_spin_orbit_eV": 0.84, "magnetic_order": "antiferromagnetic"}, "notes_on_the_results": {"notes": ["HSE06 with spin–orbit coupling isn't set up here for magnets. The change that the coupling makes in r²SCAN would leave a gap of 2.07 eV, but what it does to this partly filled shell there needn't hold in HSE06.", "The remaining notes are on the crystal's structure and ground state.", "A non-collinear magnetic order, of which none was calculated, is likely to be lower."]}, "run_times": {"this_property": ["HSE06 single point with band energies (36 atoms, 16 k-points, bands at 4 k-points, spin-polarised): 1.9 min on 32 vCPUs (AMD EPYC)."]}}